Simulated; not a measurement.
{"formula": "YAgAu", "space_group": "Cmcm", "property": "optical response and colour of a metal", "method": {"name": "r²SCAN", "program": "dft", "known_error": "In our tests on 21 metals, its reflectance near 633 nm missed the measured one by 4 percentage points in the median, but by 19 to 28 in copper, TiN and AuAl₂, and in an earlier test by 38 in VN."}, "notes": ["The spectrum is that of independent particles, without local fields or spin–orbit coupling. The free electrons' damping isn't calculated, but taken as 0.1 eV. The transitions between bands are smeared by 0.1 eV, and their lifetimes, which would smooth peaks and dips, are left out.", "A reflectance is a flat surface's at normal incidence, and the colour is that of its mirror reflection in daylight. They and ε are means over polarisations. The film is free-standing and has that mean ε, and the sunlight is AM1.5G. The sphere is far smaller than the wavelength, and a value for a range is a mean over photon energy.", "r²SCAN puts the filled d bands of Ag and Au too high, so any transitions from them begin too low, in a true metal by some tenths of an eV.", "The lowest plasmon is taken as the first energy at which ε₁ rises through zero with an ε₂ under 2, or under 5 if that zero is sharp. The strongest peak of energy loss can lie far higher. Over 8 eV ε₁ often grazes zero, so the plasmon can be many eV wide, and another zero could have counted. Its energy hasn't been tested against measurement."], "values": {"unscreened_plasma_energy_of_free_electrons_eV": 4.41, "least_unscreened_plasma_energy_over_polarisations_eV": 4.32, "polarisation_of_plasmon_and_onset": "none, as they are those of the mean ε", "lowest_plasmon_eV": 10.94, "interband_onset_eV": null, "reflectance_percent": {"450 nm": 49, "550 nm": 51, "633 nm": 53, "650 nm": 53}, "permittivity_at_633_nm": {"ε1": 0.95, "ε2": 20}, "interband_ε2": {"0.5 eV": 14, "0.75 eV": 9.9, "1 eV": 10, "1.25 eV": 15, "1.5 eV": 21, "2 eV": 19, "3 eV": 10, "5 eV": 7.1}, "colour_CIELAB": {"L*": 77, "a*": 2, "b*": 2, "C*": 3}, "sunlight_absorbed_by_an_opaque_piece_percent": 48, "daylight_through_a_10_nm_film_percent": 27, "width_of_hyperbolic_range_eV": 0.0, "absorption_of_a_small_sphere_in_water_um2_per_um3": {"400 to 700 nm": 18, "700 to 1350 nm": 6.2}, "mean_interband_ε2_from_800_to_2500_nm": 13}, "structure": {"cell": {"a": 5.253, "b": 9.096, "c": 5.285}, "sites": [["Y", "4c", 0, 0.2404, 0.25], ["Ag", "4c", 0, 0.5704, 0.25], ["Au", "4c", 0, 0.9053, 0.25]], "relaxed_in": "r²SCAN", "starting_structure": "a calculated one from the Open Quantum Materials Database"}, "ground_state": {"method": "r²SCAN", "program": "dft", "energy_above_hull_meV_per_atom": 0, "magnetic_order": "none"}, "notes_on_the_results": {"notes": ["The free electrons' plasma energy is 4.41 eV (4.4 along a, 4.3 along b and 4.5 along c). The mean ε₁ first rises through zero at 0.98 eV, but with an ε₂ of 12 that is too damped to count as a plasmon. The lowest zero that is sharp, or has little loss, is the plasmon at 10.94 eV. By axis, the lowest plasmons are: none under 8 eV (a zero at 0.99 eV is too damped) along a, 3.60 eV (a zero at 0.96 eV is too damped) along b and none under 8 eV (a zero at 0.99 eV is too damped) along c.", "Up to 8 eV, the mean ε₂ of the transitions between bands has local peaks of 22 at 1.6 eV and 7.6 at 6.4 eV. It is already over 1 at 0.3 eV, the lowest energy that is looked at, so no onset is given. A clear window, in which it stays under 1 just above the plasmon, is looked for only where the plasmon lies under 5 eV.", "At 633 nm, depending on the polarisation, it reflects 54% along a, 51% along b and 53% along c, a contrast of 4 points by the unrounded values.", "Between 0.5 and 5 eV, a small sphere of it in water absorbs with its most prominent peak at 3.42 eV, where its cross-section for each volume is 45 μm² per μm³ and ε is −2.2 + 4.7i for the polarisation that absorbs most. By 5 eV that cross-section has risen further, to 61. The sphere's plasmon needs ε₁ near −3.5 and a small ε₂.", "From 3.70 eV to 5.50 eV, ε₁ is negative for one polarisation and positive for another, and that is the widest of several such stretches. But to count as hyperbolic it has to be larger in size than ε₂ in both, and no such range is 0.05 eV wide. Within that stretch it comes nearest at 4.60 eV, where ε is 0.49 + 7.3i along a, 2.1 + 8.4i along b and −0.71 + 6.9i along c."]}, "run_times": {"this_property": ["r²SCAN single point with independent-particle optics (6 atoms, 448 k-points, 47 empty bands, k·p interpolation between the k-points): 28 min on 4 vCPUs (AMD EPYC)."]}}